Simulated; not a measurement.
{"formula": "CsNa2LaCl6", "space_group": "R3", "property": "electric field gradients and quadrupole couplings", "method": {"name": "r²SCAN+rVV10", "program": "dft", "known_error": "In our tests on 74 crystals, 83 quadrupole couplings of various elements lay typically 10% from the measured ones, and within 25% four times in five, though small ones can be far off."}, "notes": ["The gradients are for atoms at rest. Vzz is the tensor's principal value of largest size. A coupling is the size of eQVzz/h, for the isotope's tabulated quadrupole moment Q (Stone, IAEA, INDC(NDS)-0833, 2021). A site's number counts its element's sites in the structure's order.", "The remaining notes are on the crystal's structure and ground state.", "The gap of a halide in r²SCAN+rVV10 is typically 25 to 35% too narrow, by our tests."], "caution": "Some of these results are doubtful; see the notes after them.", "values": {"sites": {"Cs": {"Vzz_1e21_V_per_m2": 6.42, "asymmetry": 0.0, "isotope": "133Cs", "quadrupole_coupling_size_MHz": 0.532, "highest_NQR_line_MHz": 0.114}, "Na1": {"Vzz_1e21_V_per_m2": 0.007, "asymmetry": 0.0, "isotope": "23Na", "quadrupole_coupling_size_MHz": 0.018, "highest_NQR_line_MHz": 0.009}, "Na2": {"Vzz_1e21_V_per_m2": -0.079, "asymmetry": 0.0, "isotope": "23Na", "quadrupole_coupling_size_MHz": 0.199, "highest_NQR_line_MHz": 0.099}, "La": {"Vzz_1e21_V_per_m2": 1.38, "asymmetry": 0.0, "isotope": "139La", "quadrupole_coupling_size_MHz": 6.88, "highest_NQR_line_MHz": 1.47}, "Cl1": {"Vzz_1e21_V_per_m2": -2.52, "asymmetry": 0.94, "Vzz_axis": "at 72° to its shortest bond (to Na)", "isotope": "35Cl", "quadrupole_coupling_size_MHz": 4.98, "highest_NQR_line_MHz": 2.83}, "Cl2": {"Vzz_1e21_V_per_m2": -2.1, "asymmetry": 0.92, "Vzz_axis": "at 63° to its shortest bond (to Na)", "isotope": "35Cl", "quadrupole_coupling_size_MHz": 4.14, "highest_NQR_line_MHz": 2.35}}}, "structure": {"cell": {"a": 7.27, "c": 19.415}, "sites": [["Cs", "3a", 0, 0, 0], ["Na", "3a", 0, 0, 0.2224], ["Na", "3a", 0, 0, 0.7378], ["La", "3a", 0, 0, 0.5387], ["Cl", "9b", 0.0167, 0.3343, 0.8101], ["Cl", "9b", 0.1281, 0.7814, 0.3043]], "relaxed_in": "r²SCAN+rVV10", "starting_structure": "a calculated one from the Alexandria database"}, "ground_state": {"method": "r²SCAN+rVV10", "program": "dft", "energy_above_hull_meV_per_atom": 61, "magnetic_order": "none"}, "notes_on_the_results": {"notes": ["By Löwdin's projections, Cl1's p orbital along the axis of Vzz holds 1.89 electrons, and the two across it 1.84 each on average; Cl2's p orbital along the axis of Vzz holds 1.86 electrons, and the two across it 1.84 each on average. These counts move charge from anions to cations, so they compare only between sites with like neighbours, and to about 0.03 electron. In our tests an imbalance of under 0.2 electron followed the gradient poorly.", "Where the asymmetry is near 1, Vzz's sign and axis say little."]}, "run_times": {"this_property": ["r²SCAN+rVV10 single point with electric field gradients (10 atoms, 5×5×5 k-mesh): 28 s on 4 vCPUs (Intel Xeon).", "r²SCAN+rVV10 single point (10 atoms, 5×5×5 k-mesh): 39 s on 4 vCPUs (Intel Xeon).", "Together these used 4.5 vCPU-minutes."]}}